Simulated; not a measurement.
{"fragment": "Al(Me-amd)(CH3)2", "formula": "AlC6H15N2", "abbreviations": {"Me-amd": "N,N'-dimethylacetamidinate, C4H9N2"}, "face": "Ru(10-11)", "about": "Part of a network of reactions for the thermal atomic layer deposition of Ru on itself. The slab was cut from the crystal at rev-vdW-DF2's lattice (a = 2.711, c = 4.276 Å), and is 6.5 Å thick, with its lowest 50% of atoms held. In rev-vdW-DF2 its surface energy is 10% above that of the lowest face that was tried, (0001). In rev-vdW-DF2's tests of this slab with Cl, CO and an adatom, a finer k-mesh than the energies' moved an energy of adsorption by up to 0.02 eV (1.0%), a wider cell (where the site was the same) by 0.008 eV (0.4%), and more held layers by 0.09 eV (4.8%), where the percentages are of those energies' mean size.", "method": "Plane-wave PAW DFT. rev-vdW-DF2 made the structures and vibrations, from starts that learned potentials proposed, and r²SCAN+rVV10, optB88-vdW and RPBE are single points on those structures. optB88-vdW is close kin to rev-vdW-DF2, so their agreement shows little, and RPBE has no dispersion, so it binds large fragments too weakly. A star marks what is adsorbed. Each fragment is alone in its cell on a clean face, where a film that grows is crowded and rough. Energies are electronic, with no zero-point energy unless they say so. The slab is Ru56, with its lowest 28 atoms held, in a cell of 0.93 nm² by 25 Å, with a dipole correction. Its k-mesh is 2×2 shifted for structures and 3×3 for energies, which are extrapolated from a Gaussian smearing of 0.2 eV. Each energy had a search for lower electronic states. rev-vdW-DF2's also tested for a magnet, and the other methods have spin only where it found one. Free molecules and solids were relaxed in rev-vdW-DF2 too, in cells and meshes of their own, and each method has one cutoff for them and the slab. Atoms count as bonded within 1.22 times the sum of their covalent radii plus 0.1 Å, and hollows of different stacking aren't told apart. Wavenumbers are with the slab held still, so by the reduced mass the stretch of a bond to one of its atoms is too low, by up to about half where that atom is much the lighter.", "search": "The learned potential PET-MAD relaxed 112 starts, which were made by docking it at random sites. It then tried 96 changes to the lowest. Another learned potential relaxed 144 more starts. DFT relaxed 5 of the proposed structures.", "known_errors": ["Against 9 binding energies of H, O and small molecules on Ru, Rh and Ir, derived from measurements, the mean absolute error was 0.33 eV (29% of the mean size) in rev-vdW-DF2, 0.49 (43%) in r²SCAN+rVV10, 0.33 (29%) in optB88-vdW and 0.29 (25%) in RPBE. In rev-vdW-DF2, all of them were too strong. RPBE's error is mostly that of NH₃ and two alkanes, which it binds too weakly or not at all. In rev-vdW-DF2, 7 differences between them of over 0.2 eV (0.61 on average) were 25% off, and 100% had the right sign. So rev-vdW-DF2 missed our pass mark (0.2 eV and 25%, with differences under 50% off and 85% right in sign). Trends between faces are barely tested. No measured case had a halogen, a precursor or a large ligand, or was on Mo or a compound.", "In all 26 whole reactions that were checked against tabulated enthalpies (of metal halides, carbonyls and RuO₄), all four methods put the way from the gaseous precursor to the film too far uphill, by a mean 1.6 to 1.9 eV a molecule (47% to 57% of the mean size). Their spread doesn't show this error, and how it's shared among the steps is unknown.", "A random 75 early fragments were searched again, about three times as hard and from another seed. In rev-vdW-DF2 that found a state over 0.1 eV lower (3% of a mean formation energy) in 6 of them, by at most 0.8 eV. The larger ones among them had had about 50 to 65 starts on PET-MAD, where later ones have 112."], "first_starts_that_became_something_else_on_PET-MAD": {"Al(Me-amd)(CH3)* + CH3*": 50, "Al(Me-amd)* + 2 CH3*": 1, "Al(CH3NC(CH2)NCH3)(CH3)2* + H*": 1}, "adsorption_energy_eV": {"reaction": "Al(Me-amd)(CH3)2(g) → Al(Me-amd)(CH3)2*", "rev-vdW-DF2": -3.11, "r²SCAN+rVV10": -3.62, "optB88-vdW": -2.92, "RPBE": -0.42, "range": "3.20 eV, 127% of their mean size (0.70 eV without RPBE)", "signs": "agree"}, "formation_energy_eV": {"reaction": "Al(solid) + 6 CH4(g) + 2 NH3(g) → Al(Me-amd)(CH3)2* + 7.5 H2(g)", "rev-vdW-DF2": 1.48, "r²SCAN+rVV10": 1.64, "optB88-vdW": 1.37, "RPBE": 5.22, "range": "3.85 eV, 159% of their mean size (0.27 eV without RPBE)", "signs": "agree"}, "desorption": {"about": "Whole, by detailed balance with an ideal gas, assuming that every collision sticks with no barrier, on 15 sites a nm². It may react sooner. The adsorbate's atoms vibrate harmonically on a rigid slab, with imaginary modes and those under 50 cm⁻¹ raised to that, which understates the entropy of what is loosely bound.", "°C": [200, 300, 400], "rev-vdW-DF2_zero_point_change_on_adsorbing_eV": 0.0, "free_energy_of_adsorption_at_10_Pa_eV": {"rev-vdW-DF2": [-1.39, -1.02, -0.65], "r²SCAN+rVV10": [-1.9, -1.53, -1.16], "optB88-vdW": [-1.2, -0.83, -0.47]}, "log10_rate_constant_per_s": {"rev-vdW-DF2": [-10.9, -5.2, -1.1], "r²SCAN+rVV10": [-16.4, -9.6, -4.9], "optB88-vdW": [-9.0, -3.5, 0.3], "range": [7.4, 6.1, 5.2]}, "unbound_at_this_structure_or_too_weakly_bound_for_a_rate_in": ["RPBE"]}, "in_rev-vdW-DF2": {"bonded": "Al to 3 Ru; C to 2 Ru; H to 1 Ru; N to 1 Ru; C to 1 Ru; N to 2 Ru", "bonds_to_the_slab_Å": {"Al1–Ru(s)": [2.49, 2.53, 2.99], "C2–Ru(s)": [2.26, 2.31], "H3–Ru(s)": [1.85], "N14–Ru(s)": [2.15], "C15–Ru(s)": [2.15], "N20–Ru(s)": [2.1, 2.16]}, "own_bonds_Å": {"Al1–C2": 2.31, "C2–H3": 1.18, "Al1–C6": 1.97, "Al1–N14": 1.98, "C10–N14": 1.47, "N14–C15": 1.45, "C15–C16": 1.51, "C15–N20": 1.42, "N20–C21": 1.48}, "bader_charge_e": 0.01, "bader_charges_e": {"Al1": 2.17, "C2": -0.47, "C6": -0.69, "C10": 0.31, "N14": -1.22, "C15": 0.54, "C16": 0.03, "N20": -1.05, "C21": 0.3}, "work_function_eV": {"clean": 5.2, "with_it": 3.83}, "d_band_centre_of_the_bonded_atoms_when_clean_eV": -1.38, "largest_move_of_a_slab_atom_Å": 0.15, "wavenumbers_cm-1": "64 88 104 118 125 144 162 179 189 198 209 247 258 267 280 296 305 323 340 361 368 377 449 497 549 575 622 643 648 651 731 846 882 1002 1011 1075 1081 1084 1098 1123 1177 1191 1247 1268 1327 1348 1382 1386 1398 1402 1405 1412 1415 1420 1428 1445 1503 2075 2788 2865 2893 2898 2920 2921 2939 2959 2970 2983 2992 3007 3009 3043", "structure_Å": "Al1 0.00 0.00 2.00; C2 -2.01 1.12 1.77; H3 -3.18 1.30 1.81; H4 -1.99 0.34 2.57; H5 -1.70 2.07 2.25; C6 0.49 0.59 3.82; H7 1.58 0.68 3.92; H8 0.14 -0.11 4.61; H9 0.06 1.58 4.05; C10 -1.75 -2.39 2.68; H11 -1.99 -3.43 2.41; H12 -1.58 -2.31 3.77; H13 -2.64 -1.78 2.43; N14 -0.60 -1.88 1.93; C15 0.63 -2.63 2.04; C16 0.75 -3.62 3.18; H17 -0.06 -4.36 3.13; H18 0.72 -3.11 4.16; H19 1.70 -4.18 3.10; N20 1.75 -1.84 1.68; C21 2.91 -1.83 2.59; H22 3.36 -2.83 2.70; H23 3.68 -1.16 2.17; H24 2.61 -1.44 3.58; Ru(s) -0.88 0.94 -0.17; Ru(s) -0.84 -1.82 -0.21; Ru(s) 1.51 -0.42 0.07; Ru(s) -3.51 0.90 0.03; Ru(s) 1.44 -3.21 0.13"}, "doubts": ["Some of these results are doubtful; see the notes after them."], "notes_on_the_results": {"doubts": ["In DFT 4 of its 5 starts didn't stay whole, and the lowest of those became Al(Me-amd)(CH3)* + CH3*, so this minimum may be a high and short-lived one, whose energy is no guide to how strongly the face binds it."]}, "run_times": ["a search for a fragment's poses with the learned potential PET-MAD (80 atoms): 1,293 s on 16 vCPUs (Intel Xeon).", "relaxations with a learned potential, and not DFT (80 atoms): 37 s on one shared H100.", "rev-vdW-DF2 relaxation of a slab, 6 runs (56 to 80 atoms): 27 to 338 s each on 16 vCPUs (AMD EPYC, Intel Xeon).", "rev-vdW-DF2 single point on a slab, with a search for lower electronic states, 3 runs (56 to 80 atoms): 19 to 386 s each on 16 vCPUs (AMD EPYC, Intel Xeon).", "r²SCAN+rVV10 single point on a slab, with a search for lower electronic states, 2 runs (56 to 80 atoms): 107 to 211 s each on 16 vCPUs (AMD EPYC, Intel Xeon).", "optB88-vdW single point on a slab, with a search for lower electronic states, 2 runs (56 to 80 atoms): 68 to 73 s each on 16 vCPUs (AMD EPYC, Intel Xeon).", "RPBE single point on a slab, with a search for lower electronic states, 2 runs (56 to 80 atoms): 29 to 68 s each on 16 vCPUs (AMD EPYC, Intel Xeon).", "rev-vdW-DF2 force constants of an adsorbate by finite differences in the DFT code, 4 runs (80 atoms): 493 to 1,054 s each on 16 vCPUs (AMD EPYC, Intel Xeon)."]}